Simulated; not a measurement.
{"formula": "C8H14F3PS", "space_group": "P-1", "property": "orbital make-up of the electronic states", "method": {"name": "r²SCAN+rVV10, with Löwdin's projections of the states", "program": "our DFT code", "known_error": "In our tests on 61 crystals, our DFT code and VASP agreed within 0.05 eV on a centre and 1 point on a share nine times in ten, but another choice of orbitals often changes a share by 10 to 60% of itself, and typically moves a centre by 0.1 eV, or by 0.3 for an early metal's d and 0.7 for a metal's p."}, "notes": ["Our DFT code projects the states on free atoms' orbitals, made orthogonal by Löwdin's method, and our own script averages over energy, so counts and shares are approximate.", "A shell's centre is the mean energy of the middle 80% of its filled states, over all its element's atoms, and its marks are the means around their 10% and 90% points. Its count includes its share of the bonds, so a formally empty shell has one too.", "Energies are from the valence-band top, and states are counted down to −12 eV. A shell may have gaps between its marks, so its centre is a mean and needn't be a level. Weight in a distant band can pull a mark far out, and the centre too.", "The shares of the highest filled and the lowest empty state are means over any states that are degenerate with them. Those within 0.3 eV can differ, since a flatter band nearby can outweigh that state.", "The rest of the states lies in shells that aren't named, such as most elements' outer s, or in no orbital, as between the atoms.", "The remaining notes are on the crystal's structure and ground state.", "In a crystal of molecules, the gap in r²SCAN+rVV10 was typically 35 to 45% narrower than by G₀W₀ in our tests."], "caution": "Some of these results are doubtful; see the notes after them.", "values": {"filled_shells": {"C 2p": {"electrons_per_atom": 2.9, "centre_eV": -4.68, "lower_mark_eV": -8.5, "upper_mark_eV": -2.0}, "H 1s": {"electrons_per_atom": 0.7, "centre_eV": -4.54, "lower_mark_eV": -8.7, "upper_mark_eV": -2.6}, "P 3p": {"electrons_per_atom": 2.4, "centre_eV": -5.4, "lower_mark_eV": -10.7, "upper_mark_eV": -2.4}, "S 3p": {"electrons_per_atom": 4.6, "centre_eV": -0.82, "lower_mark_eV": -3.9, "upper_mark_eV": -0.1}, "F 2p": {"electrons_per_atom": 5.2, "centre_eV": -6.93, "lower_mark_eV": -10.3, "upper_mark_eV": -4.3}}, "shares_within_0.3_eV_of_the_valence_band_top_percent": {"S 3p": 82, "C 2p": 10, "H 1s": 2, "F 2p": 1, "P 3p": 1, "the rest": 5}, "shares_within_0.3_eV_of_the_conduction_band_bottom_percent": {"C 2p": 69, "F 2p": 11, "P 3p": 6, "S 3p": 2, "H 1s": 2, "the rest": 11}, "shares_of_the_highest_filled_state_percent": {"S 3p": 80, "C 2p": 13, "H 1s": 2, "F 2p": 1, "the rest": 4}, "shares_of_the_lowest_empty_state_percent": {"C 2p": 68, "F 2p": 10, "P 3p": 6, "H 1s": 2, "S 3p": 2, "the rest": 13}}, "structure": {"cell": {"a": 6.564, "b": 8.486, "c": 9.822, "alpha": 83.11, "beta": 72.27, "gamma": 88.8}, "sites": [["C", "2i", 0.0438, 0.0324, 0.2698], ["C", "2i", 0.1742, 0.6853, 0.1651], ["C", "2i", 0.2098, 0.7465, 0.0069], ["C", "2i", 0.2101, 0.5071, 0.1861], ["C", "2i", 0.2841, 1.002, 0.2248], ["C", "2i", 0.2594, 0.7198, 0.4247], ["C", "2i", 0.3966, 0.0883, 0.3102], ["C", "2i", 0.3714, 0.6736, 0.5149], ["H", "2i", 0.0195, 0.1602, 0.2537], ["H", "2i", 0.0317, 0.0087, 0.6164], ["H", "2i", 0.0113, 0.7117, 0.2286], ["H", "2i", 0.0385, 0.0249, 0.7928], ["H", "2i", 0.0993, 0.6848, 0.967], ["H", "2i", 0.1046, 0.4456, 0.1419], ["H", "2i", 0.1835, 0.8739, 0.9894], ["H", "2i", 0.1758, 0.4613, 0.2995], ["H", "2i", 0.3524, 0.0446, 0.1099], ["H", "2i", 0.3725, 0.722, 0.9431], ["H", "2i", 0.3301, 0.0511, 0.4257], ["H", "2i", 0.3748, 0.4792, 0.1289], ["H", "2i", 0.3723, 0.2157, 0.292], ["H", "2i", 0.4317, 0.9334, 0.7219], ["P", "2i", 0.3537, 0.7915, 0.2342], ["S", "2i", 0.3429, 0.2437, 0.8565], ["F", "2i", 0.0426, 0.7117, 0.4833], ["F", "2i", 0.2824, 0.6232, 0.6516], ["F", "2i", 0.4198, 0.3302, 0.52]], "relaxed_in": "r²SCAN+rVV10", "starting_structure": "a measured one from the Crystallography Open Database"}, "ground_state": {"method": "r²SCAN+rVV10", "program": "our DFT code", "energy_above_hull_meV_per_atom": 196, "magnetic_order": "none"}, "notes_on_the_results": {"notes": ["What a shell has below the lowest energy that is counted, as in the 2s bands of N, O and F, is left out, so its count can be short. That limit may run through a band here, so the marks and centres of P 3p and F 2p may depend on it.", "The remaining notes are on the crystal's structure and ground state.", "Its volume ends 6% smaller than in the measured structure from which it began. The calculation leaves out thermal and zero-point expansion."]}, "run_times": {"this_property": ["Our DFT code, r²SCAN+rVV10 single point with density of states (54 atoms, 36 k-points, 378-point k-mesh for the density of states): 92 s on 16 vCPUs (AMD EPYC)."]}}